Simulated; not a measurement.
{"material": "amorphous P₁₀Te₉₀", "family": "selector and phase-change alloys", "design": {"base": "Te", "second": "P", "second_percent": 10, "third": null, "third_percent": 0, "fourth": null, "fourth_percent": 0}, "nominal_atomic_percent": {"P": 10.0, "Te": 90.0}, "method": "A learned potential (a NEP) cooled 6 melts of about 100 atoms (starting temperature 1200 K) at 0.7 to 2.1 K/ps, under 0.3 GPa, and another, PET-MAD, annealed them. r²SCAN+rVV10 then relaxed each glass's atoms and volume at 0 K. The melts were cooled under a load, which was chosen to bring six trial glasses near their measured densities. So fast a quench leaves more disorder than a real glass has, and the composition may really crystallise or unmix. VASP then calculated the cells in r²SCAN+rVV10 at one k-point, without spin. A cell counts as relaxed if no force is over 0.15 eV/Å. A learned potential proposes how the ions follow a strain or a field, and directions in which it slides are pinned. That can leave one cell's modulus a fifth too high. The moduli are Voigt's averages, an upper bound. Neighbours are counted within 0.4 Å of the sum of their covalent radii but not across four-membered rings, and their means are over the atoms. The mean bond length averages each kind of bond's median. The formation energy is from the elements' crystals and molecules, whose runs had their own cutoff and k-meshes, with no correction. The electrons' responses are plain r²SCAN's. The spectrum is of independent electrons on a finer mesh, with the empty bands raised by HSE06's shift. Tauc's line is fitted where α is 100,000 to 400,000 per cm. The index is at 1550 nm, from that spectrum alone. The index leaves out the defects' absorption, below the Tauc gap or under 0.25 eV in r²SCAN. A nearly gapless cell's index can be a fifth from the others'.", "check_against_measurements": {"summary": "Against measurements on chalcogenide films and glasses, this method's mean error, and its root-mean-square error in a change, were: density 3% low and 4% (32 cases, and 1 with no value); Young's modulus 14% low and 20% (32 cases); index 7% high and 11% (18 cases); dielectric constant κ 4% high and 24% (8 cases, and 2 with no value); Tauc gap 22% low and 29% (27 cases). Over amorphous materials of all sorts, they were 1% high and 2% for 50 bond lengths, and 1% high and 13% for 53 coordination numbers. Between like materials the Tauc gap did no better than predicting no change. There were too few cases to judge dielectric constant κ. No formation energy or thermal conductivity was compared.", "properties": {"density": {"bar": "met", "least_change_taken_as_resolved": "10%"}, "Young's modulus": {"bar": "missed, with an error in a change of 20%, against a bar of 13% and 44% for predicting no change", "least_change_taken_as_resolved": "22%"}, "refractive index": {"bar": "missed, with an error in a change of 11%, against a bar of 3.5% and 22% for predicting no change", "least_change_taken_as_resolved": "13%"}, "mean bond length": {"bar": "missed, with an error in a change of 2.7% among films, against a bar of 2% and 22% for predicting no change", "least_change_taken_as_resolved": "4%"}, "mean coordination number": {"bar": "missed, with an error in a change of 13% (15% among films), against a bar of 10% and 69% for predicting no change", "least_change_taken_as_resolved": "17%"}}, "failed": {"Tauc gap, between like materials": "an error in a change of 29%, against a bar of 9% and 24% for predicting no change"}}, "density_g_per_cm3": {"mean": 5.577, "standard_error": 0.022, "cells": 6}, "youngs_modulus_gpa": {"mean": 20.179, "standard_error": 0.85, "cells": 5}, "refractive_index": {"mean": 5.085, "standard_error": 0.118, "cells": 4}, "mean_coordination": {"mean": 2.343, "standard_error": 0.049, "cells": 6}, "mean_bond_length_angstrom": {"mean": 2.78, "standard_error": 0.008, "cells": 6}, "formation_energy_ev_per_atom": {"mean": 0.142, "standard_error": 0.002, "cells": 6}, "reuss_lower_bound_on_youngs_modulus_gpa": 18.833, "neighbours": {"P": {"P": {"number": 1.967, "median_distance_angstrom": 2.233}, "Te": {"number": 1.05, "median_distance_angstrom": 2.538}}, "Te": {"P": {"number": 0.117, "median_distance_angstrom": 2.538}, "Te": {"number": 2.152, "median_distance_angstrom": 2.862}}}, "notes_on_the_results": {"remarks": ["2 of the 6 melts showed Bragg peaks at first, and ended amorphous only when cooled again, faster.", "Cell 1 gave no response to a field. Its gap in r²SCAN is under 0.25 eV, which is too narrow for a finite field.", "Cell 2 gave no response to a field. Its gap in r²SCAN is under 0.25 eV, which is too narrow for a finite field.", "Cell 3 gave no response to a field. Its gap in r²SCAN is under 0.25 eV, which is too narrow for a finite field.", "Cell 4 gave no response to a field. Its gap in r²SCAN is under 0.25 eV, which is too narrow for a finite field.", "Cell 4 gave no elastic constants. The learned potential, which proposes the ions' moves, kept sliding into other minima.", "HSE06's highest filled and lowest empty levels at Γ, which may be a defect's, lie 0.27, 0.27, 0.32, 0.22 eV apart in the cells. It puts the six levels on each side of the gap 0.22 eV further apart, on average, than r²SCAN does.", "No Tauc gap is given, since the fitted line ends below the cells' lowest transitions.", "The cells' own indices are 4.995, 4.791, 5.235, 5.315, and those cells' mean density is 5.591 g/cm³.", "These cells' mean spectrum absorbs at the index's wavelength (α is about 100,000 cm⁻¹), so that figure is the real part."]}, "run_times": ["melt and quench on a learned NEP in LAMMPS, and an anneal on PET-MAD-S 1.6, 6 runs (100 atoms): 1,084 to 1,368 s each on 4 vCPUs (AMD EPYC).", "r²SCAN+rVV10 relaxation in VASP, 6 runs (100 atoms): 1,419 to 3,103 s each on 16 vCPUs (AMD EPYC, Intel Xeon).", "a step, with no result, 4 runs: 63 to 153 s each on 16 vCPUs (AMD EPYC, Intel Xeon).", "r²SCAN+rVV10 elastic constants in VASP, 5 runs (100 atoms): 1,544 to 4,455 s each on 16 vCPUs (AMD EPYC).", "HSE06 levels in VASP, 4 runs (100 atoms): 204 to 353 s each on 16 vCPUs (AMD EPYC, Intel Xeon).", "r²SCAN optical spectrum in VASP, 4 runs (100 atoms): 507 to 1,051 s each on 16 vCPUs (AMD EPYC, Intel Xeon).", "r²SCAN+rVV10 elastic constants in VASP, with no result: 325 s on 16 vCPUs (AMD EPYC)."]}